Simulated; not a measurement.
{"formula": "MgZnO2", "space_group": "R-3m", "property": "vacancy", "of": {"defect": "O vacancy", "charge": 0}, "method": {"name": "r²SCAN supercell, relaxed in a fixed cell", "program": "dft", "known_error": "In 25 pure metals the vacancy's energy was 0.3 eV from the measured one on average and up to 1.1 eV off, and O's in twelve oxides 0.8 eV and up to 1.9; no alloy or metallic compound was checked, and of magnetic compounds only two oxides, whose O vacancies were 0.3 and 0.9 eV too high."}, "notes": ["It is in a supercell of 96 atoms that repeats every 10.4 Å.", "In the compound the chemical potential of O is at most its element's, and wherever it is lower, the vacancy costs less by as much.", "Only the neutral defect was calculated, though in a crystal with a gap a charged one may cost less.", "The remaining notes are on the crystal's structure and ground state.", "The gap in r²SCAN is typically 20 to 30% too narrow, by our tests."], "values": {"formation_energy_with_its_atom_put_in_its_element_eV": 5.67, "the_same_with_no_atom_moved_eV": 5.98, "element_as": "O₂ molecules", "change_of_net_moment_muB": 0.0}, "structure": {"cell": {"a": 3.001, "c": 14.626}, "sites": [["Mg", "3a", 0, 0, 0], ["Zn", "3b", 0, 0, 0.5], ["O", "6c", 0, 0, 0.2523]], "relaxed_in": "r²SCAN", "starting_structure": "a calculated one from the Alexandria database"}, "ground_state": {"method": "r²SCAN", "program": "dft", "energy_above_hull_meV_per_atom": 50, "magnetic_order": "none"}, "notes_on_the_results": {"notes": ["Relaxing moves the nearest atoms: 3 Mg by 0.09 Å outwards; 3 Zn by 0.19 Å inwards.", "The crystal's gap in r²SCAN is 3.38 eV, and the vacancy leaves 2.0 electrons in it, about 1.5 eV above the valence band.", "A learned potential (PET-OMat) gave DFT its first guess, and found no other low minimum by pushing the atoms around this vacancy."]}, "run_times": {"this_property": ["The learned potential PET-OMat, relaxations of a supercell with a vacancy (95 atoms, 1 defect position): 36 s on 16 vCPUs (AMD EPYC).", "r²SCAN relaxation in a fixed cell, 2 runs (8 k-points, 5 steps): 35 s (95 atoms) and 68 s (96 atoms) on 16 vCPUs (Intel Xeon).", "r²SCAN single point, 4 runs (95 atoms): from 35 s (8 k-points) to 93 s (8 k-points, spin-polarised) on 16 vCPUs (Intel Xeon), summing to 4.2 min.", "r²SCAN single point, 2 runs (4 atoms): 10 s (192 k-points) and 20 s (648 k-points) on 4 vCPUs (Intel Xeon).", "Together these used 1.8 vCPU-hours.", "Its runs, timed or not, include those on the perfect crystal, but not any shared ones behind its element's energy."]}}